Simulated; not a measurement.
{"formula": "Ba2YbTaO6", "space_group": "Fm-3m", "property": "relaxed structure and ground state", "method": {"name": "revPBE", "program": "dft", "in_general": "The crystal is relaxed with density functional theory in a plane-wave PAW code, using revPBE, a GGA functional, with spin. DFT starts from a learned potential's guess (PET-MAD or PET-OMat) where that lies near the starting structure, and from the starting structure too where the guess goes far. A few collinear magnetic orders are tried wherever a moment survives, and the relaxation keeps the starting symmetry unless such an order lowers it. All this is at 0 K, for perfectly ordered crystals, without zero-point energy, spin–orbit coupling, a Hubbard U or long-range dispersion forces.", "caveats": ["The ground state's runs didn't search the filling of the open d or f shell, so a state of lower energy, perhaps with a gap, may have been missed."]}, "notes": ["Yb's 4f electrons are in the valence. Functionals often place such levels poorly, and we haven't tested revPBE on them."], "caution": "Some of these results are doubtful; see the notes after them.", "structure": {"cell": {"a": 8.527}, "sites": [["Ba", "8c", 0.25, 0.25, 0.25], ["Yb", "4a", 0, 0, 0], ["Ta", "4b", 0.5, 0.5, 0.5], ["O", "24e", 0.2635, 0, 0]], "relaxed_in": "revPBE", "starting_structure": "a measured one from the Crystallography Open Database", "before_relaxation": {"space_group": "Fm-3m", "cell": {"a": 8.39}, "sites": [["Ba", "8c", 0.25, 0.25, 0.25], ["Yb", "4a", 0, 0, 0], ["Ta", "4b", 0.5, 0.5, 0.5], ["O", "24e", 0.263, 0, 0]]}}, "values": {"volume_Å3_per_atom": 15.5, "density_g_per_cm3": 7.76, "formation_energy_eV_per_atom": -2.843, "band_gap_eV": 0.0, "magnetic_order": "antiferromagnetic", "net_spin_moment_μB_per_formula_unit": 0.0, "largest_atomic_spin_moment_μB": 0.82}, "measured": ["Measured at an unlisted temperature: a = 8.390 Å (Taira and Hinatsu, Journal of Solid State Chemistry 150, 31, 2000; COD 1522005). The relaxed volume is 5.0% larger. In the measured cell, the relaxed fractional coordinates put every atom within 0.01 Å of its measured place."], "notes_on_the_results": {"notes": ["Relaxed Ba₂YbTaO₆: space group Fm-3m, 10 atoms in the primitive cell, 15.50 Å³ per atom, 7.76 g/cm³", "Neighbours: Ba has 12 O at 3.02 Å [BaO₁₂ cuboctahedron]. Yb has 6 O at 2.25 Å [YbO₆ octahedron]. Ta has 6 O at 2.02 Å [TaO₆ octahedron]. O has 1 Ta at 2.02 Å, 1 Yb at 2.25 Å and 4 Ba at 3.02 Å. The shortest Ba–Yb distance is 3.69 Å and Ba–Ta 3.69 Å.", "Formation energy: −2.843 eV per atom, from bcc Ba (space group Im-3m), fcc Yb (space group Fm-3m), bcc Ta (space group Im-3m) and O₂ molecules.", "Magnetism: antiferromagnetic, with no net moment. Spins are opposed in 2/3 of the Yb–Yb pairs at 6.03 Å and in none at 8.53 Å. The spins form alternating (100) layers, 4.3 Å apart. The moments within atomic spheres, whose radii are about 0.4 of each atom's shortest bond and so grow with it, are Yb ±0.82 μB. With these spins parallel, the net moment is 1.00 μB per formula unit, which counts the spin outside the spheres too.", "This is the lowest state found from five collinear starts. On one structure close to the final one, rougher runs with fewer k-points give the states these energies in meV per Yb, by the share of Yb–Yb pairs that are opposed: parallel with another filling of the orbitals, −19.2; this order (2/3 at 6.03 Å), −14.8; parallel, 0. With each relaxed and with the full k-points, this state lies 14.5 meV per Yb below parallel spins.", "The starting symmetry leaves electrons in a partly filled degenerate level, so strains that split it were tried too, and led to this state.", "Spin–orbit coupling, which is left out here, splits an f shell's levels by itself, so the real crystal may have no such gain and no such distortion.", "Band gap (revPBE): none, so it is a metal. The density of states at the Fermi level, averaged over about 0.1 eV, is 0.68 per eV per atom."]}, "run_times": {"this_calculation": ["revPBE single point, 14 runs: from 2 s (10 atoms, 5×5×5 k-mesh, light settings) to 7.2 min (20 atoms, 64 k-points, spin-polarised, light settings) on 4 vCPUs, summing to 14 min.", "revPBE single point (10 atoms, 8×8×8 k-mesh, spin-polarised): 22 s on 16 vCPUs (AMD EPYC).", "revPBE relaxation, 3 runs (10 atoms, spin-polarised): from 41 s to 73 s (both of those: 7×7×7 k-mesh, 5 steps) on 4 vCPUs, summing to 2.6 min.", "revPBE relaxation, 4 runs (spin-polarised): from 31 s (10 atoms, 8×8×8 k-mesh, 2 steps) to 5.2 min (20 atoms, 280 k-points, 6 steps) on 16 vCPUs (AMD EPYC), summing to 9.3 min.", "revPBE single point with band energies (20 atoms, 280 k-points, bands at 209 k-points, spin-polarised): 12 min on 16 vCPUs (Intel Xeon).", "Together these used 6.8 vCPU-hours."]}}